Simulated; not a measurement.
{"formula": "BaPd2SnS4", "space_group": "C2", "property": "Bader charges", "method": {"name": "r²SCAN, with Bader's analysis of the density", "program": "our DFT code", "known_error": "In our tests on over 100 crystals, our DFT code's and VASP's mean charges of an element differed by 0.01 e in the median, and by about 0.3 e at most, in perchlorates, where our DFT code's match a calculation with all the electrons."}, "notes": ["A Bader charge is not an oxidation state: in a salt it's usually smaller, and in an alloy it also counts how the atoms share the space.", "Our own script averages the atoms' charges, and gives any maximum of the density on a bond between two like atoms of a non-metal or metalloid to those atoms.", "The values leave out spin–orbit coupling."], "structure": {"cell": {"a": 11.508, "b": 5.301, "c": 8.024, "beta": 131.22}, "sites": [["Ba", "2a", 0, 0, 0], ["Pd", "4c", 0.1499, 0.8403, 0.5613], ["Sn", "2b", 0, 0.4112, 0.5], ["S", "4c", 0.1198, 0.5213, 0.3249], ["S", "4c", 0.1815, 0.1311, 0.8094]], "relaxed_in": "r²SCAN", "starting_structure": "a calculated one from the Alexandria database"}, "values": {"mean_charges_e": {"Ba": 1.54, "Pd": 0.12, "Sn": 1.38, "S": -0.79}, "mean_basin_volumes_Å3": {"Ba": 26.9, "Pd": 19.5, "Sn": 16.7, "S": 25.4}}, "ground_state": {"method": "r²SCAN", "program": "our DFT code", "energy_above_hull_meV_per_atom": 105, "magnetic_order": "none"}, "notes_on_the_results": {"notes": ["The remaining notes are on the crystal's structure and ground state.", "At its size, the gap in r²SCAN is typically 20 to 40% too narrow, by our tests, and can be under half the real one."]}, "run_times": {"this_property": ["Our DFT code, r²SCAN single point with Bader charges (8 atoms, 245 k-points): 30 s on 4 vCPUs (AMD EPYC)."]}}